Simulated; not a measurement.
{"formula": "YMgSi", "space_group": "Pnma", "property": "a calculation that gave no result", "of": {"calculation": "the spins' linear response", "settings": {"transition": "Curie", "functional": "r2SCAN"}}, "method": {"name": "the spins' linear response, for the crystal as relaxed in r²SCAN", "program": "dft"}, "caution": "The crystal's structure or ground state is in some doubt; see the notes after the results.", "structure": {"cell": {"a": 7.175, "b": 4.211, "c": 8.566}, "sites": [["Y", "4c", 0.029, 0.25, 0.1731], ["Mg", "4c", 0.1429, 0.25, 0.5598], ["Si", "4c", 0.2634, 0.25, 0.8751]], "relaxed_in": "r²SCAN", "starting_structure": "a calculated one from the Alexandria database"}, "ground_state": {"method": "r²SCAN", "program": "dft", "energy_above_hull_meV_per_atom": 64, "magnetic_order": "ferromagnetic"}, "notes_on_the_results": {"notes": ["The calculation in r²SCAN gave no ordering temperature. The response couldn't be completed, as happens where a moment dies on the finer mesh or the state is unstable, so there are no values.", "The remaining notes are on the crystal's structure and ground state.", "DFT often gives a metal weak moments that the real one lacks, so this one's may not be real."]}, "run_times": {"this_calculation": ["r²SCAN single point (12 atoms, 60 k-points, spin-polarised, light settings): 22 s on 4 vCPUs (Intel Xeon).", "r²SCAN single point with exchange couplings, stopped by an error (12 atoms, 448 k-points, spin-polarised): 81 s on 16 vCPUs (AMD EPYC).", "Together these used 23 vCPU-minutes."]}}